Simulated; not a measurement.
{"formula": "AlRh2O6", "space_group": "P4_2/mnm", "property": "electric field gradients and quadrupole couplings", "method": {"name": "r²SCAN", "program": "dft", "known_error": "In our tests on 74 crystals, none a known magnet or with a U, 83 quadrupole couplings lay typically 10% from the measured ones, but small ones can be far off, and in four salts with nearly degenerate d orbitals Fe's Mössbauer splittings were mostly 1.6 to 3 times too large."}, "notes": ["The gradients are for atoms at rest. Vzz is the tensor's principal value of largest size. A coupling is the size of eQVzz/h, for the isotope's tabulated quadrupole moment Q (Stone, IAEA, INDC(NDS)-0833, 2021). A site's number counts its element's sites in the structure's order.", "The remaining notes are on the crystal's structure and ground state.", "Without a U, r²SCAN can turn an insulating oxide or halide with moments into a metal.", "r²SCAN can give a metal moments that are too large, or that the real one lacks, and can choose the wrong order."], "caution": "Some of these results are doubtful; see the notes after them.", "structure": {"cell": {"a": 4.442, "c": 9}, "sites": [["Al", "2a", 0, 0, 0], ["Rh", "4e", 0, 0, 0.3318], ["O", "4f", 0.3001, 0.3001, 0], ["O", "8j", 0.3068, 0.3068, 0.3387]], "relaxed_in": "r²SCAN", "starting_structure": "a calculated one from the Alexandria database"}, "values": {"sites": {"Al": {"Vzz_1e21_V_per_m2": 0.92, "asymmetry": 0.22, "Vzz_axis": "at right angles to c", "isotope": "27Al", "quadrupole_coupling_size_MHz": 3.26, "highest_NQR_line_MHz": 0.969}, "Rh": {"Vzz_1e21_V_per_m2": -9.88, "asymmetry": 0.83}, "O1": {"Vzz_1e21_V_per_m2": -5.84, "asymmetry": 0.57, "isotope": "17O", "quadrupole_coupling_size_MHz": 3.61, "highest_NQR_line_MHz": 1.03}, "O2": {"Vzz_1e21_V_per_m2": 7.05, "asymmetry": 0.53, "isotope": "17O", "quadrupole_coupling_size_MHz": 4.36, "highest_NQR_line_MHz": 1.25}}}, "ground_state": {"method": "r²SCAN", "program": "dft", "energy_above_hull_meV_per_atom": 41, "magnetic_order": "antiferromagnetic"}, "notes_on_the_results": {"notes": ["By Löwdin's projections, Al's p orbital along the axis of Vzz holds 0.41 electrons, and the two across it 0.44 each on average. These counts move charge from anions to cations, so they compare only between sites with like neighbours, and to about 0.03 electron. In our tests an imbalance of under 0.2 electron followed the gradient poorly.", "At Rh, O1 and O2, a coarser mesh of k-points may change the gradient by up to a quarter, or by 0.04 × 10²¹ V/m² where it is small.", "The gradients are those of the magnetic state, whose order, uneven filling of the orbitals or slight distortion can give a site a gradient or an asymmetry that the structure's symmetry forbids. Where it makes a site's atoms differ, the largest is given. Vzz runs from +0.89 to +0.92 at Al, from −9.88 to −9.30 at Rh, from −5.84 to −5.41 at O1 and from +6.78 to +7.05 at O2. An NQR line leaves out the hyperfine field of that order, which would split it.", "Where the asymmetry is near 1, Vzz's sign and axis say little."]}, "run_times": {"this_property": ["r²SCAN single point with electric field gradients, 2 runs (36 atoms, spin-polarised): 41 s (150 k-points) and 60 s (280 k-points) on 16 vCPUs (AMD EPYC).", "r²SCAN single point (36 atoms, 256 k-points, spin-polarised): 69 s on 16 vCPUs (AMD EPYC).", "Together these used 45 vCPU-minutes."]}}